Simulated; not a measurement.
{"formula": "YBO3", "space_group": "P-1", "property": "band gap under pressure", "method": {"name": "r²SCAN, from cells of slightly less and more volume with the shape and atoms relaxed, at 0 K", "program": "dft", "known_error": "In our tests of r²SCAN on nine mostly stiff crystals without moments, the gap's dE/d ln V was on average 1.0 eV from the measured one and its dE/dP 7 meV per GPa, though a soft crystal's error per GPa can be many times that."}, "notes": ["The remaining notes are on the crystal's structure and ground state.", "The gap in r²SCAN is typically 20 to 30% too narrow, by our tests."], "caution": "Some of these results are doubtful; see the notes after them.", "structure": {"cell": {"a": 6.132, "b": 6.361, "c": 6.36, "alpha": 92.44, "beta": 107.81, "gamma": 107.58}, "sites": [["Y", "2i", 0.0507, 0.2699, 0.3399], ["Y", "2i", 0.4412, 0.8182, 0.2215], ["B", "2i", 0.0213, 0.2388, 0.785], ["B", "2i", 0.4828, 0.2788, 0.2664], ["O", "2i", 0.0392, 0.775, 0.027], ["O", "2i", 0.0897, 0.6446, 0.3699], ["O", "2i", 0.1531, 0.1255, 0.7179], ["O", "2i", 0.3693, 0.1282, 0.3852], ["O", "2i", 0.3832, 0.7957, 0.8396], ["O", "2i", 0.4391, 0.474, 0.2573]], "relaxed_in": "r²SCAN", "starting_structure": "a guess, made by putting other elements into another crystal's structure, and relaxing or resizing it with learned potentials"}, "values": {"gap_slope_with_pressure_meV_per_GPa": null, "gap_slope_with_log_volume_eV": null, "least_direct_gap_slope_with_log_volume_eV": null, "hydrostatic_bulk_modulus_GPa": 89.8}, "measured": ["Measured on YBO3 (monoclinic pseudo-vaterite, C2/c): bulk modulus 164 GPa (high-pressure powder XRD)."], "ground_state": {"method": "r²SCAN", "program": "dft", "energy_above_hull_meV_per_atom": 23, "band_gap_eV": 6.0, "magnetic_order": "none"}, "notes_on_the_results": {"notes": ["With 2% less and more volume (steps of 0.02 in ln V), and the shape and atoms relaxed, the pressure changes by +1.67 and −1.93 GPa, which is a bulk modulus of 89.8 GPa. Each 1% of volume changes a by 0.34%, b by 0.10% and c by 0.18%, and the angles too.", "The r²SCAN gap changes by +30 meV when squeezed and by −55 meV when stretched. Those make no single slope. The squeezed side alone gives a dE/d ln V of −1.49 eV and the stretched side −2.77, and neither counts as a result.", "The least direct gap changes by +51 meV when squeezed and by −93 meV when stretched. Those make no single slope. The squeezed side alone gives a dE/d ln V of −2.53 eV and the stretched side −4.67, and neither counts as a result.", "The remaining notes are on the crystal's structure and ground state.", "The crystal lies 23 meV per atom above another structure of this formula, one from the Materials Project in space group Cmcm."]}, "run_times": {"this_property": ["r²SCAN relaxation in a fixed cell, 11 runs (20 atoms, 180 k-points): from 16 s to 46 s (both of those: 5 steps) on 16 vCPUs, summing to 5.5 min.", "r²SCAN single point with band energies, 3 runs (20 atoms, 48 k-points, bands at 77 k-points): 5 to 6 s each on 16 vCPUs, summing to 17 s.", "Together these used 93 vCPU-minutes."]}}